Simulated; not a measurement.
{"formula": "ThO2", "space_group": "Pnma", "property": "electric field gradients and quadrupole couplings", "method": {"name": "r²SCAN", "program": "dft", "known_error": "In our tests on 74 crystals, 83 quadrupole couplings of various elements lay typically 10% from the measured ones, and within 25% four times in five, though small ones can be far off."}, "notes": ["The gradients are for atoms at rest. Vzz is the tensor's principal value of largest size. A coupling is the size of eQVzz/h, for the isotope's tabulated quadrupole moment Q (Stone, IAEA, INDC(NDS)-0833, 2021). A site's number counts its element's sites in the structure's order.", "Spin–orbit coupling is left out, which can move the gradients at and beside Th. In our tests it moved some heavy elements' by next to nothing, and Bi's in Bi₂Se₃ by over half.", "We haven't compared a gradient at Th with measurement, so the known error doesn't cover it.", "The remaining notes are on the crystal's structure and ground state.", "A real form can lie above another if it is made at high pressure or temperature. DFT can also misrank two forms, as r²SCAN puts rutile above anatase, and hcp Co above bcc.", "The gap in r²SCAN is typically 20 to 30% too narrow, by our tests."], "values": {"sites": {"Th": {"Vzz_1e21_V_per_m2": -18.1, "asymmetry": 0.54, "isotope": "229Th", "quadrupole_coupling_size_MHz": 1361, "highest_NQR_line_MHz": 389}, "O1": {"Vzz_1e21_V_per_m2": -2.22, "asymmetry": 0.14, "Vzz_axis": "at 12° to its shortest bond (to Th)", "isotope": "17O", "quadrupole_coupling_size_MHz": 1.37, "highest_NQR_line_MHz": 0.41}, "O2": {"Vzz_1e21_V_per_m2": 1.18, "asymmetry": 0.77, "Vzz_axis": "at 53° to its shortest bond (to Th)", "isotope": "17O", "quadrupole_coupling_size_MHz": 0.733, "highest_NQR_line_MHz": 0.202}}}, "structure": {"cell": {"a": 6.155, "b": 3.765, "c": 7.109}, "sites": [["Th", "4c", 0.2486, 0.25, 0.1], ["O", "4c", 0.0177, 0.25, 0.8418], ["O", "4c", 0.1381, 0.25, 0.4246]], "relaxed_in": "r²SCAN", "starting_structure": "a calculated one from the Materials Project"}, "ground_state": {"method": "r²SCAN", "program": "dft", "energy_above_hull_meV_per_atom": 134, "magnetic_order": "none"}, "notes_on_the_results": {"notes": ["By Löwdin's projections, O1's p orbital along the axis of Vzz holds 1.66 electrons, and the two across it 1.63 each on average; O2's p orbital along the axis of Vzz holds 1.60 electrons, and the two across it 1.63 each on average. These counts move charge from anions to cations, so they compare only between sites with like neighbours, and to about 0.03 electron. In our tests an imbalance of under 0.2 electron followed the gradient poorly.", "The remaining notes are on the crystal's structure and ground state.", "The crystal lies 134 meV per atom above another structure of this formula, a measured one (COD 1541590) in space group Fm-3m."]}, "run_times": {"this_property": ["r²SCAN single point with electric field gradients (12 atoms, 224 k-points): 12 s on 4 vCPUs (AMD EPYC).", "r²SCAN single point (12 atoms, 224 k-points): 17 s on 4 vCPUs (AMD EPYC).", "Together these used 1.9 vCPU-minutes."]}}